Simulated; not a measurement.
{"formula": "Ba12SrAu5", "space_group": "Immm", "property": "Bader charges", "method": {"name": "r²SCAN, with Bader's analysis of the density", "program": "our DFT code", "known_error": "In our tests on over 100 crystals, our DFT code's and VASP's mean charges of an element differed by 0.01 e in the median, and by about 0.3 e at most, in perchlorates, where our DFT code's match a calculation with all the electrons."}, "notes": ["Sites are numbered by element in the order of the structure's list, and are given only where an element's atoms differ by 0.05 e or more.", "A Bader charge is not an oxidation state: in a salt it's usually smaller, and in an alloy it also counts how the atoms share the space.", "Our own script averages the atoms' charges, and gives any maximum of the density on a bond between two like atoms of a non-metal or metalloid to those atoms.", "The values leave out spin–orbit coupling."], "caution": "Some of these results are doubtful; see the notes after them.", "structure": {"cell": {"a": 11.474, "b": 12.048, "c": 12.343}, "sites": [["Ba", "8l", 0, 0.1831, 0.3088], ["Ba", "8m", 0.3213, 0, 0.1731], ["Ba", "8n", 0.1943, 0.3281, 0], ["Sr", "2a", 0, 0, 0], ["Au", "2c", 0.5, 0.5, 0], ["Au", "4h", 0, 0.3689, 0.5], ["Au", "4j", 0.5, 0, 0.3785]], "relaxed_in": "r²SCAN", "starting_structure": "a calculated one from the Alexandria database"}, "values": {"mean_charges_e": null}, "ground_state": {"method": "r²SCAN", "program": "our DFT code", "energy_above_hull_meV_per_atom": 43, "magnetic_order": "ferromagnetic"}, "notes_on_the_results": {"notes": ["A run for this analysis departs from the ground state's: a moment differs by 1.13 μB. So one of the two isn't converged, or they are in different states. For that reason its figures, which follow, don't count as the crystal's values.", "Bader charges, in e, as each element's mean: Ba +0.76, Sr −1.05 and Au −1.62.", "Where an element's atoms differ, their charges by site are: Ba1 +0.64, Ba2 +0.78, Ba3 +0.86, Au1 −1.96, Au2 −1.54 and Au3 −1.54.", "The atoms' regions have mean volumes, in Å³, of: Ba 44.6, Sr 84.5 and Au 46.7.", "The remaining notes are on the crystal's structure and ground state.", "DFT often gives a metal weak moments that the real one lacks, so this one's may not be real."]}, "run_times": {"this_property": ["Our DFT code, r²SCAN single point with Bader charges, 2 runs (18 atoms, 128 k-points, spin-polarised): 4.5 to 7.8 min each on 16 vCPUs (AMD EPYC)."]}}